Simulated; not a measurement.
{"material": "amorphous Ge₂₇Te₇₃", "family": "selector and phase-change alloys", "design": {"base": "Te", "second": "Ge", "second_percent": 27, "third": null, "third_percent": 0, "fourth": null, "fourth_percent": 0}, "nominal_atomic_percent": {"Ge": 27.0, "Te": 73.0}, "method": "A learned potential (a NEP) cooled 6 melts of about 100 atoms (starting temperature 1200 K) at 0.7 to 2.1 K/ps, under 0.3 GPa, and another, PET-MAD, annealed them. r²SCAN+rVV10 then relaxed each glass's atoms and volume at 0 K. The melts were cooled under a load, which was chosen to bring six trial glasses near their measured densities. So fast a quench leaves more disorder than a real glass has, and the composition may really crystallise or unmix. VASP then calculated the cells in r²SCAN+rVV10 at one k-point, without spin. A cell counts as relaxed if no force is over 0.15 eV/Å. A learned potential proposes how the ions follow a strain or a field, and directions in which it slides are pinned. That can leave one cell's modulus a fifth too high. The moduli are Voigt's averages, an upper bound. Neighbours are counted within 0.4 Å of the sum of their covalent radii but not across four-membered rings, and their means are over the atoms. The mean bond length averages each kind of bond's median. The formation energy is from the elements' crystals and molecules, whose runs had their own cutoff and k-meshes, with no correction. The electrons' responses are plain r²SCAN's. The spectrum is of independent electrons on a finer mesh, with the empty bands raised by HSE06's shift. Tauc's line is fitted where α is 100,000 to 400,000 per cm. The index is at 1550 nm, from that spectrum alone. The index leaves out the defects' absorption, below the Tauc gap or under 0.25 eV in r²SCAN. A nearly gapless cell's index can be a fifth from the others'.", "check_against_measurements": {"summary": "Against measurements on chalcogenide films and glasses, this method's mean error, and its root-mean-square error in a change, were: density 3% low and 4% (32 cases, and 1 with no value); Young's modulus 14% low and 20% (32 cases); index 7% high and 11% (18 cases); dielectric constant κ 4% high and 24% (8 cases, and 2 with no value); Tauc gap 22% low and 29% (27 cases). Over amorphous materials of all sorts, they were 1% high and 2% for 50 bond lengths, and 1% high and 13% for 53 coordination numbers. Between like materials the Tauc gap did no better than predicting no change. There were too few cases to judge dielectric constant κ. No formation energy or thermal conductivity was compared.", "properties": {"density": {"bar": "met", "least_change_taken_as_resolved": "10%"}, "Young's modulus": {"bar": "missed, with an error in a change of 20%, against a bar of 13% and 44% for predicting no change", "least_change_taken_as_resolved": "22%"}, "refractive index": {"bar": "missed, with an error in a change of 11%, against a bar of 3.5% and 22% for predicting no change", "least_change_taken_as_resolved": "13%"}, "mean bond length": {"bar": "missed, with an error in a change of 2.7% among films, against a bar of 2% and 22% for predicting no change", "least_change_taken_as_resolved": "4%"}, "mean coordination number": {"bar": "missed, with an error in a change of 13% (15% among films), against a bar of 10% and 69% for predicting no change", "least_change_taken_as_resolved": "17%"}}, "failed": {"Tauc gap, between like materials": "an error in a change of 29%, against a bar of 9% and 24% for predicting no change"}}, "remarks": ["Tauc's line is fitted to the cells' mean r²SCAN spectrum of independent electrons, raised by that much, where α is 100,000 to 400,000 cm⁻¹."], "density_g_per_cm3": {"mean": 5.368, "standard_error": 0.051, "cells": 6}, "youngs_modulus_gpa": {"mean": 19.233, "standard_error": 0.625, "cells": 5}, "refractive_index": {"mean": 4.299, "standard_error": 0.128, "cells": 4}, "static_dielectric_constant": {"mean": 26.283, "standard_error": 4.801, "cells": 2}, "tauc_gap_ev": {"mean": 0.617, "standard_error": 0.059, "cells": 4}, "mean_coordination": {"mean": 2.627, "standard_error": 0.022, "cells": 6}, "mean_bond_length_angstrom": {"mean": 2.692, "standard_error": 0.01, "cells": 6}, "formation_energy_ev_per_atom": {"mean": 0.072, "standard_error": 0.002, "cells": 6}, "reuss_lower_bound_on_youngs_modulus_gpa": 17.782, "neighbours": {"Ge": {"Ge": {"number": 0.222, "median_distance_angstrom": 2.53}, "Te": {"number": 3.488, "median_distance_angstrom": 2.645}}, "Te": {"Ge": {"number": 1.29, "median_distance_angstrom": 2.645}, "Te": {"number": 0.936, "median_distance_angstrom": 2.837}}}, "spectrum": {"note": "Near and below the gap it includes the defect states that so fast a quench leaves.", "photon_energy_ev": [0.1, 0.6, 1.1, 1.6, 2.1, 2.6, 3.1, 3.6], "epsilon_2": [0.0, 4.992, 6.796, 12.321, 15.026, 14.981, 13.112, 11.569]}, "notes_on_the_results": {"remarks": ["1 of the 6 melts showed Bragg peaks at first, and ended amorphous only when cooled again, faster.", "Cell 2 gave no response to a field. Its gap in r²SCAN is under 0.25 eV, which is too narrow for a finite field.", "Cell 4 gave no response to a field. Its gap in r²SCAN is under 0.25 eV, which is too narrow for a finite field.", "Cell 6 gave no elastic constants. The learned potential, which proposes the ions' moves, kept sliding into other minima.", "HSE06's highest filled and lowest empty levels at Γ, which may be a defect's, lie 0.85, 0.36, 0.68, 0.37 eV apart in the cells. It puts the six levels on each side of the gap 0.31 eV further apart, on average, than r²SCAN does.", "The cells' own indices are 4.027, 4.128, 4.497, 4.531, and those cells' mean density is 5.328 g/cm³.", "These cells' mean spectrum absorbs at the index's wavelength (α is about 30,000 cm⁻¹), so that figure is the real part."]}, "run_times": ["melt and quench on a learned NEP in LAMMPS, and an anneal on PET-MAD-S 1.6, 6 runs (100 atoms): 964 to 1,213 s each on 4 vCPUs (AMD EPYC).", "r²SCAN+rVV10 relaxation in VASP, 6 runs (100 atoms): 458 to 2,765 s each on 16 vCPUs (AMD EPYC, Intel Xeon).", "r²SCAN response to a field in VASP, 2 runs (100 atoms): 1,487 to 1,848 s each on 16 vCPUs (Intel Xeon).", "r²SCAN+rVV10 force constants in VASP, 2 runs (100 atoms): 672 to 897 s each on 16 vCPUs (AMD EPYC).", "r²SCAN+rVV10 elastic constants in VASP, 5 runs (100 atoms): 918 to 1,917 s each on 16 vCPUs (AMD EPYC, Intel Xeon).", "HSE06 levels in VASP, 4 runs (100 atoms): 189 to 236 s each on 16 vCPUs (AMD EPYC, Intel Xeon).", "r²SCAN optical spectrum in VASP, 4 runs (100 atoms): 505 to 1,231 s each on 16 vCPUs (AMD EPYC, Intel Xeon).", "r²SCAN response to a field in VASP, with no result, 2 runs: 80 to 84 s each on 16 vCPUs (AMD EPYC, Intel Xeon).", "r²SCAN+rVV10 elastic constants in VASP, with no result: 212 s on 16 vCPUs (Intel Xeon)."]}